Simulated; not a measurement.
{"formula": "C15H15N3O5Zn", "space_group": "P-1", "property": "effective masses", "method": {"name": "r²SCAN+rVV10 without spin–orbit coupling or phonons, as the bare bands' conductivity masses, averaged over each edge's carriers at 300 K", "program": "The DFT code and BoltzTraP2 26.3.1"}, "notes": ["A carrier's mass is the harmonic mean over directions.", "The distance to the next band is the least at one k-point, among the states within 0.1 eV of the edge.", "A density-of-states mass gives the effective density of states at 300 K, and can lie under the conductivity mass where a band isn't parabolic.", "Values are capped at 50 mₑ. A heavier mass is only rough, and the interpolation's noise can make it far too light.", "Coordinates of k are in the reciprocal axes of the conventional cell.", "The remaining notes are on the crystal's structure and ground state.", "The gap in r²SCAN+rVV10 is typically 20 to 30% too narrow, by our tests."], "caution": "Some of these results are doubtful; see the notes after them.", "structure": {"cell": {"a": 7.419, "b": 8.636, "c": 11.591, "alpha": 85.49, "beta": 76.24, "gamma": 84.93}, "sites": [["N", "2i", 0.0109, 0.4918, 0.238], ["N", "2i", 0.2265, 0.7062, 0.4087], ["N", "2i", 0.4382, 0.3732, 0.867], ["H", "2i", 0.0262, 0.8142, 0.0556], ["H", "2i", 0.0451, 0.8979, 0.455], ["H", "2i", 0.1371, 0.2953, 0.7446], ["H", "2i", 0.1706, 0.2853, 0.205], ["H", "2i", 0.128, 0.952, 0.8488], ["H", "2i", 0.1545, 0.0479, 0.2634], ["H", "2i", 0.3196, 1.0198, 0.7429], ["H", "2i", 0.2643, 0.6454, 0.9249], ["H", "2i", 0.2881, 0.0704, 0.5511], ["H", "2i", 0.3601, 0.892, 0.8631], ["H", "2i", 0.4019, 0.4814, 0.8333], ["H", "2i", 0.4056, 0.1116, 0.4031], ["H", "2i", 0.4185, 0.525, 0.3482], ["H", "2i", 0.405, 0.9268, 0.1053], ["H", "2i", 0.4964, 0.169, 0.522], ["Zn", "2i", 0.1223, 0.6072, 0.5851], ["C", "2i", 0.0299, 0.3638, 0.8037], ["C", "2i", 0.0602, 0.6953, 0.0849], ["C", "2i", 0.139, 0.4006, 0.1681], ["C", "2i", 0.1541, 0.8497, 0.3847], ["C", "2i", 0.1926, 0.6005, 0.0121], ["C", "2i", 0.2308, 0.448, 0.0531], ["C", "2i", 0.2165, 0.9318, 0.2775], ["C", "2i", 0.2542, 0.307, 0.4915], ["C", "2i", 0.2679, 0.7833, 0.7266], ["C", "2i", 0.2704, 0.919, 0.8012], ["C", "2i", 0.3616, 0.3292, 0.9828], ["C", "2i", 0.3606, 0.6398, 0.3259], ["C", "2i", 0.3711, 0.1561, 0.4916], ["C", "2i", 0.3555, 0.8645, 0.1896], ["C", "2i", 0.4281, 0.7135, 0.2135], ["O", "2i", 0.1401, 0.3221, 0.4261], ["O", "2i", 0.16, 0.8036, 0.655], ["O", "2i", 0.276, 0.4084, 0.5594], ["O", "2i", 0.3657, 0.6602, 0.7375], ["O", "2i", 0.3931, 0.1999, 0.029]], "relaxed_in": "r²SCAN+rVV10", "starting_structure": "a measured one from the Crystallography Open Database"}, "values": {"electron_mass_mₑ": 31, "electron_masses_by_direction_mₑ": {"at 4° from b": 18, "at 9° from a": 27, "at 2° from the normal to the ab plane": "over 50"}, "electron_density_of_states_mass_mₑ": 12, "effective_density_of_conduction_states_at_300_K_per_cm3": 1e+21, "conduction_bottom_at": "zone-boundary point k = (0, 0.5, 0)", "distance_to_the_next_conduction_band_eV": 0.0, "hole_mass_mₑ": 5.1, "hole_masses_by_direction_mₑ": {"at 3° from [10−1]": 2.0, "at 21° from [1−10]": 14, "at 14° from [110]": 44}, "hole_density_of_states_mass_mₑ": 7.0, "effective_density_of_valence_states_at_300_K_per_cm3": 4.7e+20, "valence_top_at": "zone-boundary point k = (0.5, 0, 0.5)", "distance_to_the_next_valence_band_eV": 0.0}, "ground_state": {"method": "r²SCAN+rVV10", "program": "dft", "energy_above_hull_meV_per_atom": 171, "magnetic_order": "none"}, "notes_on_the_results": {"notes": ["Electrons, whose edge lies at the zone-boundary point k = (0, 0.5, 0): 18.4 mₑ at 4° from b, 27.1 at 9° from a and 220 at 2° from the normal to the ab plane, with a harmonic mean of 31.4. Their density-of-states mass, with all bands and valleys, is 12.0 mₑ. At the edge's own wavevector, the next band lies 0.14 eV higher. Among the states within 0.1 eV of the edge, that vertical distance falls to zero.", "The remaining notes are on the crystal's structure and ground state.", "The crystal's relaxation moved far from the starting structure.", "Its volume ends 7% smaller and its cell's a ends 7% shorter than in the measured structure from which it began. The calculation leaves out thermal and zero-point expansion."], "on_the_method": {"known_error": "We have no test on bands as narrow as its electrons' and holes', whose masses depend strongly on the functional, and whose real carriers often hop as small polarons."}}, "run_times": {"this_property": ["r²SCAN+rVV10 single point with band energies, 4 runs (78 atoms, 18 k-points): from 28 s (bands at 46 k-points) to 70 s (bands at 320 k-points) on 16 vCPUs (AMD EPYC), summing to 3.6 min.", "BoltzTraP2, band interpolation and Boltzmann transport (78 atoms, 9 bands, 304 irreducible k-points): 2 s on 4 vCPUs (AMD EPYC).", "Together these used 57 vCPU-minutes."]}}